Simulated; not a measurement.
{"formula": "TlCeZnTe3", "space_group": "Cmcm", "property": "effective masses", "method": {"name": "r²SCAN+rVV10 without spin–orbit coupling or phonons, as the bare bands' conductivity masses, averaged over each edge's carriers at 300 K", "program": "The DFT code and BoltzTraP2 26.3.1"}, "notes": ["A carrier's mass is the harmonic mean over directions.", "The distance to the next band is the least at one k-point, among the states within 0.1 eV of the edge.", "The masses are averaged over magnetic domains.", "Spin–orbit coupling on its heavy atoms can change the masses markedly.", "The moments are held in their order, which a real crystal may have lost at 300 K. Another order, even of nearly the same energy, can halve or double a heavy mass.", "Values are capped at 50 mₑ. A heavier mass is only rough, and the interpolation's noise can make it far too light.", "The remaining notes are on the crystal's structure and ground state.", "r²SCAN leaves the 4f electron of trivalent Ce at the Fermi level, which can make an insulator a metal. A partly filled 4f shell has several states in r²SCAN, and a calculation can end in one that is up to 0.1 eV per atom above the lowest.", "r²SCAN+rVV10 can choose the wrong magnetic order, or give one to a crystal that really has none."], "caution": "Some of these results are doubtful; see the notes after them.", "structure": {"cell": {"a": 4.439, "b": 15.084, "c": 11.913}, "sites": [["Tl", "4c", 0, 0.2462, 0.25], ["Ce", "4a", 0, 0, 0], ["Zn", "4c", 0, 0.5364, 0.25], ["Te", "4c", 0, 0.9276, 0.25], ["Te", "8f", 0, 0.3601, 0.5703]], "relaxed_in": "r²SCAN+rVV10", "starting_structure": "a calculated one from the Open Quantum Materials Database"}, "values": {"electron_mass_mₑ": 13, "electron_masses_by_direction_mₑ": {"along a": 7.1, "along c": 19, "along b": 23}, "electron_density_of_states_mass_mₑ": 15, "effective_density_of_conduction_states_at_300_K_per_cm3": 1.5e+21, "distance_to_the_next_conduction_band_of_its_spin_eV": 0.0, "hole_mass_mₑ": "over 50", "hole_masses_by_direction_mₑ": {"along a": "over 50", "along c": "over 50", "along b": "over 50"}, "hole_density_of_states_mass_mₑ": 29, "effective_density_of_valence_states_at_300_K_per_cm3": 3.9e+21, "distance_to_the_next_valence_band_of_its_spin_eV": 0.0}, "ground_state": {"method": "r²SCAN+rVV10", "program": "dft", "energy_above_hull_meV_per_atom": 25, "magnetic_order": "antiferromagnetic"}, "notes_on_the_results": {"notes": ["Two bands of one spin meet at the conduction bottom, to within 5 meV.", "Holes: 470 mₑ along a, 1000 along c and 1000 along b, with a harmonic mean of 740. Their density-of-states mass, with all bands and valleys, is 28.9 mₑ. At the edge's own wavevector, the next band of its spin lies 0.01 eV lower. Among the states within 0.1 eV of the edge, that vertical distance falls to zero.", "The gap of these bands, 1.01 eV, is well under HSE06's, 2.24, so their edges may be other states than the real ones, or have other shapes.", "The conduction band may be cerium's 4f, which r²SCAN misplaces.", "The magnetic cell is twice as large as the crystal's primitive cell. That folds the bands, so the next band can be the same one, brought from another wavevector.", "The remaining notes are on the crystal's structure and ground state.", "Beside the open 4f shell of trivalent Ce, the gap in r²SCAN+rVV10 usually opens at the 4f levels, and one of this size was typically a third of HSE06's in our tests."], "on_the_method": {"known_error": "We have no test on magnets or on bands as narrow as its electrons' and holes', whose masses depend strongly on the functional, and whose real carriers often hop as small polarons."}}, "run_times": {"this_property": ["r²SCAN+rVV10 single point with band energies, 6 runs (24 atoms, 72 k-points, spin-polarised): from 15 min (bands at 188 k-points) to 24 min (bands at 320 k-points) on 32 vCPUs (Intel Xeon), summing to 1.9 h.", "BoltzTraP2, band interpolation and Boltzmann transport (24 atoms, 24 bands, 423 irreducible k-points): 6 s on 4 vCPUs (AMD EPYC).", "Together these used 61 vCPU-hours."]}}